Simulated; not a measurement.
{"material": "Pm-3m BaZrO₃(100) on Fm-3m TaN(100), which rearranged", "what": "A dielectric film's permittivity, and the inverse capacitance of its ideal interface, calculated in r²SCAN+rVV10", "check_against_measurements": "The interface capacitance from this method failed its check against measurements, so it is only an ideal, abrupt interface's and shouldn't be taken for a real device's. On six measured capacitors it did worse than guessing, being about 60 m²/F too low for two of amorphous Al₂O₃, for which sapphire stood in, and from 7 too low to 9 too high for the others. The permittivities were far better than guessing, but also missed the bars that were set beforehand: the static one through a few crystals with soft modes, and the electronic one narrowly.", "cell": {"method": "Both lattices are from r²SCAN+rVV10 in VASP, and the electrode is strained to fit the film. This is the pair's smallest fit, whose faces needn't be those that would grow. The learned potential PET-MAD, with D3's dispersion, relaxed 32 placings and chose the endings and how the two lie. r²SCAN+rVV10 in our DFT code then relaxed the stack to 0.01 eV/Å, within any symmetry that it nearly had, and with the electrode's last 3 Å held where that potential left it. The DFT runs have no spin. It wasn't searched for unstable modes, and nothing tests whether the two would react.", "film": {"bulk_lattice_lengths_A": [4.195, 4.195, 4.195], "atoms": 30, "thickness_between_outer_atoms_A": 23.1, "plane_at_the_interface_before_relaxing": "1 Zr and 2 O"}, "electrode": {"bulk_lattice_lengths_A": [4.389, 4.389, 4.389], "atoms": 20, "thickness_between_outer_atoms_A": 10.2, "plane_at_the_interface_before_relaxing": "2 Ta and 2 N", "strain_in_the_plane": "−4.4% and −4.4%"}, "shortest_distance_across": "2.18 Å, from the electrode's Ta to the film's O"}, "warnings": ["Some of these results are doubtful; see the notes after them."], "with_frozen_ions": {"method": "r²SCAN+rVV10, with electrons and then holes drawn in by a charged sheet over the film. The ions are frozen.", "program": "our DFT code", "no_value": "The gate changed the filling of the film's own levels by more than our limit, which is 2% of the added carriers, with both electrons and holes. That says nothing of a real stack's leakage, since this functional's gaps are too narrow and the levels may belong to the film's cut faces."}, "bulk_crystal": {"method": "The dielectric response of the film's bulk crystal in r²SCAN+rVV10, along the film's normal, at 0 K and in a fixed cell", "program": "our DFT code", "known_error": "Against measurements, the electronic value was 5% too high on average (41 crystals). The static one was a median of 5% off (43), but up to 60% too high where a mode is soft, and over three times too high in rutile.", "pressure_at_this_lattice_GPa": -0.2, "static_permittivity": 50.1, "electronic_permittivity": 4.51}, "structure": {"about": "As relaxed above. The first 30 atoms are the film's.", "cell_in_the_plane_A": [[4.195, 0.0], [0.0, 4.195]], "symbols": "Ba O Zr O O Ba O Zr O O Ba O Zr O O Ba O Zr O O Ba O Zr O O Ba O Zr O O Ta N Ta N Ta N Ta N Ta N Ta N Ta N Ta N Ta N Ta N", "positions_A": "-0.01 0.00 41.28; 2.08 2.09 41.43; 2.08 2.09 39.39; 4.18 2.09 39.36; 2.08 4.19 39.36; -0.01 4.19 37.21; 2.08 2.09 37.24; 2.08 2.09 35.15; -0.01 2.09 35.15; 2.08 0.00 35.15; -0.01 0.00 33.04; 2.08 2.09 33.05; 2.08 2.09 30.95; -0.01 2.09 30.95; 2.08 0.00 30.95; -0.01 0.00 28.86; 2.08 2.09 28.86; 2.08 2.09 26.76; -0.01 2.09 26.76; 2.08 0.00 26.76; -0.01 0.00 24.67; 2.08 2.09 24.66; 2.08 2.09 22.57; 4.18 2.09 22.56; 2.08 4.19 22.56; 4.18 0.00 20.48; 2.08 2.09 20.48; 2.08 2.09 18.38; 4.18 2.09 18.40; 2.08 4.19 18.40; 4.18 2.09 6.39; 4.18 4.19 6.00; 4.18 4.19 8.32; 4.18 2.09 8.64; 4.18 2.09 11.10; 4.18 4.19 10.53; -0.01 4.19 13.48; 4.18 2.09 14.06; 4.18 2.09 16.22; -0.01 4.19 15.97; 2.08 4.19 6.39; 2.08 2.09 6.00; 2.08 2.09 8.32; 2.08 4.19 8.64; 2.08 4.19 11.10; 2.08 2.09 10.52; 2.08 2.09 13.45; 2.08 4.19 14.06; 2.08 4.19 16.22; 2.08 2.09 16.00"}, "notes_on_the_results": {"warnings": ["The electrode's bonds have changed by 0.21 Å rms since it was joined, so it may no longer have the named structure."]}, "run_times": ["structure search with the learned potential PET-MAD and D3 (50 atoms): 125 s on 16 vCPUs (AMD EPYC).", "r²SCAN+rVV10 relaxation of the stack in our DFT code (50 atoms): 122 s on 16 vCPUs (AMD EPYC).", "r²SCAN+rVV10 gating of the stack in our DFT code, with no result: 117 s on 16 vCPUs (AMD EPYC).", "r²SCAN+rVV10 gating of the stack with frozen ions in our DFT code (50 atoms): 161 s on 16 vCPUs (AMD EPYC).", "r²SCAN+rVV10 dielectric response of the bulk crystal in our DFT code (5 atoms): 16 s on 16 vCPUs (AMD EPYC)."]}